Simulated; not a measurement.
{"formula": "SrCu3S3", "space_group": "P6_3/m", "property": "band gap", "method": {"name": "HSE06, without phonons or spin–orbit coupling", "program": "dft", "known_error": "In our tests HSE06 closed several narrow gaps, of up to 0.3 eV, and an optical one of 0.75 eV. A zero can also be false where the real crystal has a lower symmetry."}, "notes": ["The calculation keeps the crystal's symmetry, so it could miss a gap that needs orbitals or charges to order, or atoms to pair."], "values": {"band_gap_eV": 0.0}, "structure": {"cell": {"a": 9.524, "c": 3.764}, "sites": [["Sr", "2c", "1/3", "2/3", 0.25], ["Cu", "6h", 0.3199, 0.0234, 0.25], ["S", "6h", 0.3988, 0.2838, 0.25]], "relaxed_in": "r²SCAN", "starting_structure": "a calculated one from the Alexandria database"}, "ground_state": {"method": "r²SCAN", "program": "dft", "energy_above_hull_meV_per_atom": 45, "band_gap_eV": 0.0, "magnetic_order": "none"}, "run_times": {"this_property": ["HSE06 single point with band energies (14 atoms, 63 k-points, bands at 6 k-points): 1.8 min on 16 vCPUs (AMD EPYC).", "HSE06 single point (14 atoms, 63 k-points): 70 s on 16 vCPUs (AMD EPYC).", "Together these used 48 vCPU-minutes."]}}